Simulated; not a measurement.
{"formula": "TiVW2", "space_group": "Immm", "property": "plasma frequency and Fermi velocity", "method": {"name": "r²SCAN", "program": "The DFT code and BoltzTraP2 26.3.1", "known_error": "In our tests on 28 metals, its plasma frequencies missed the measured ones by 13% in the median and were mostly too high, most of all in the magnets Fe and FeSn, at 1.7 and 2.6 times the measured."}, "notes": ["BoltzTraP2 interpolated the bands from 1256 irreducible k-points. The sums over the Fermi surface are at 300 K, without spin–orbit coupling. The plasma frequency is Drude's, unscreened. All electrons are taken to have one mean free path λ, which isn't calculated. Correlations that make electrons heavier are left out.", "These are the figures of the magnetic order that is given, and can change much with that order."], "caution": "The crystal's structure or ground state is in some doubt; see the notes after the results.", "values": {"plasma_frequency_eV": 5.01, "rms_fermi_velocity_1e5_m_per_s": 3.93, "resistivity_times_mean_free_path_1e-16_ohm_m2": 8.47, "lowest_plasma_frequency_eV": 3.98, "highest_plasma_frequency_eV": 5.91, "resistivity_times_mean_free_path_along_best_axis_1e-16_ohm_m2": 6.31, "resistivity_times_mean_free_path_along_worst_axis_1e-16_ohm_m2": 12.5}, "structure": {"cell": {"a": 3.124, "b": 4.47, "c": 8.811}, "sites": [["Ti", "2a", 0, 0, 0], ["V", "2c", 0.5, 0.5, 0], ["W", "4j", 0.5, 0, 0.2565]], "relaxed_in": "r²SCAN", "starting_structure": "a calculated one, made by putting other elements into a structure from the Materials Project or the Crystallography Open Database and relaxing it with the learned potential PET-OMat"}, "ground_state": {"method": "r²SCAN", "program": "dft", "energy_above_hull_meV_per_atom": 41, "magnetic_order": "antiferromagnetic"}, "notes_on_the_results": {"notes": ["The plasma frequency is 5.91 eV along a, 4.96 along b and 3.98 along c, with a root mean square of 5.01. On their own k-mesh, these sums have 0.96 states per eV and atom at the Fermi level.", "The resistivity times λ is 6.31 × 10⁻¹⁶ Ω m² along a, 8.63 along b and 12.5 along c, with a harmonic mean of 8.47.", "The remaining notes are on the crystal's structure and ground state.", "Another structure of this formula, one from OQMD in space group F-43m, lies 13 meV per atom below the crystal.", "Only some starts reach its moments, and DFT often gives such a metal moments that the real one lacks, so this one's may not be real."]}, "run_times": {"this_property": ["r²SCAN single point with band energies, 6 runs (8 atoms, 2,048 k-points, spin-polarised): from 46 s (bands at 628 k-points) to 73 s (bands at 185 k-points) on 16 vCPUs (AMD EPYC), summing to 6.0 min.", "BoltzTraP2, band interpolation and Boltzmann transport, 3 runs (8 atoms, 18 bands): from 7 s (185 irreducible k-points) to 23 s (1,256 irreducible k-points) on 4 vCPUs (AMD EPYC), summing to 42 s.", "Together these used 99 vCPU-minutes."]}}